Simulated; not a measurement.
{"formula": "Tl2MgMnF6", "space_group": "Fm-3m", "property": "band gap", "method": {"name": "HSE06, without phonons or spin–orbit coupling, but for the values that name the coupling", "program": "dft", "known_error": "In our tests on 44 magnetic insulators of 3d metals, HSE06 missed the measured gap, mostly an edge of absorption, by 0.7 eV on average, and was usually too wide."}, "notes": ["Whether the gap is direct is judged in the zone of the magnetic cell, which is twice as large as the crystal's primitive cell and folds its bands.", "Excitations within a partly filled d shell can absorb light far below this gap.", "That is with the moments along c, and is only an estimate, since a magnet's band edges may be other states in the two methods.", "The remaining notes are on the crystal's structure and ground state.", "r²SCAN+U can choose the wrong magnetic order, or give one to a crystal that really has none."], "caution": "The crystal's structure or ground state is in some doubt; see the notes after the results.", "values": {"band_gap_eV": 4.82, "gap_type": "indirect", "least_direct_gap_eV": 4.89, "band_gap_with_spin_orbit_eV": 4.61, "sizes_of_the_largest_moments_within_atomic_spheres_μB": {"Mn": 4.31}}, "structure": {"cell": {"a": 8.316}, "sites": [["Tl", "8c", 0.25, 0.25, 0.25], ["Mg", "4a", 0, 0, 0], ["Mn", "4b", 0.5, 0.5, 0.5], ["F", "24e", 0.2423, 0, 0]], "relaxed_in": "r²SCAN+U (U = 1.7 eV on Mn)", "starting_structure": "a calculated one from the Alexandria database"}, "ground_state": {"method": "r²SCAN+U", "program": "dft", "energy_above_hull_meV_per_atom": 0, "band_gap_eV": 3.82, "band_gap_with_spin_orbit_eV": 3.61, "magnetic_order": "antiferromagnetic", "kind_of_order_is_decided_in_this_method": false}, "notes_on_the_results": {"notes": ["The gap with spin–orbit coupling is HSE06's, less the 0.21 eV that the coupling takes from the gap in r²SCAN+U on this structure.", "The remaining notes are on the crystal's structure and ground state.", "The magnetic order is undecided, since the lowest states are too close to rank with confidence.", "The gap depends on the order: in r²SCAN+U and on the same k-points, another state, with a net moment of 5.0 μB per formula unit, has a gap that is 0.07 eV wider."]}, "run_times": {"this_property": ["HSE06 single point (20 atoms, 32 k-points, spin-polarised): 28 s on 16 vCPUs (Intel Xeon)."]}}